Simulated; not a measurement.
{"formula": "Ba2BiInSe5", "space_group": "Cmc2_1", "property": "relaxed structure and ground state", "method": {"name": "r²SCANh", "program": "dft", "in_general": "The crystal is relaxed with density functional theory in a plane-wave PAW code, using r²SCANh, a hybrid of r²SCAN with a tenth of exact exchange, with spin. DFT starts from a learned potential's guess (PET-MAD or PET-OMat) where that lies near the starting structure, and from the starting structure too where the guess goes far. A few collinear magnetic orders are tried wherever a moment survives, and the relaxation keeps the starting symmetry unless such an order lowers it. All this is at 0 K, for perfectly ordered crystals, without zero-point energy, spin–orbit coupling, a Hubbard U or long-range dispersion forces. Here r²SCAN relaxes each crystal first and searches its magnetic orders. r²SCANh then relaxes it again on a coarser k-mesh, and its energy is corrected to the usual mesh by the change that r²SCAN shows between the two. That leaves an error of about 2 meV per atom in an insulator, and up to 20 in a metal. Where both functionals give a crystal no moments and a gap of over 0.15 eV, and r²SCAN shows that the coarser mesh displaces its structure, that is corrected in the same way.", "caveats": ["Spin–orbit coupling, which is left out, may narrow this gap. In our tests on 266 insulators with bismuth, pooled over methods from PBE and r²SCAN to hybrids and G₀W₀, it took 0.45 eV off the gap in the median, and up to 1.7."]}, "values": {"volume_Å3_per_atom": 30.96, "density_g_per_cm3": 5.92, "formation_energy_eV_per_atom": -1.478, "band_gap_eV": 1.95, "least_direct_gap_eV": 2.24, "magnetic_order": "none"}, "structure": {"cell": {"a": 4.333, "b": 19.284, "c": 13.34}, "sites": [["Ba", "4a", 0, 0.1132, 0], ["Ba", "4a", 0, 0.1286, 0.3737], ["Bi", "4a", 0, 0.2166, 0.6622], ["In", "4a", 0, 0.4413, 0.2432], ["Se", "4a", 0, 0.0442, 0.6336], ["Se", "4a", 0, 0.2841, 0.0179], ["Se", "4a", 0, 0.3135, 0.3175], ["Se", "4a", 0, 0.3564, 0.6844], ["Se", "4a", 0, 0.4963, 0.9114]], "relaxed_in": "r²SCANh", "starting_structure": "a measured one from the Crystallography Open Database", "before_relaxation": {"space_group": "Cmc2_1", "cell": {"a": 4.328, "b": 19.117, "c": 13.181}, "sites": [["Ba", "4a", 0, 0.1128, 0], ["Ba", "4a", 0, 0.1284, 0.3758], ["Bi", "4a", 0, 0.218, 0.6638], ["In", "4a", 0, 0.4408, 0.2426], ["Se", "4a", 0, 0.0444, 0.6325], ["Se", "4a", 0, 0.2837, 0.0185], ["Se", "4a", 0, 0.3123, 0.321], ["Se", "4a", 0, 0.3587, 0.6855], ["Se", "4a", 0, 0.4965, 0.9127]]}}, "measured": ["Measured at an unlisted temperature: a = 4.328 Å, b = 19.117 Å and c = 13.181 Å (Lin et al., Journal of Materials Chemistry, 2012; COD 7215114). The relaxed volume is 2.2% larger. In the measured cell, the relaxed fractional coordinates put every atom within 0.05 Å of its measured place."], "notes_on_the_results": {"notes": ["Relaxed Ba₂BiInSe₅: space group Cmc2_1, 18 atoms in the primitive cell, 30.96 Å³ per atom, 5.92 g/cm³", "Neighbours: Ba1 and Ba2 have 8 Se at 3.28 to 3.83 Å. Bi has 6 Se at 2.71 to 3.35 Å [BiSe₆ octahedron, uneven bonds, angles 84 to 97°]. In has 4 Se (1 at 2.55, 2 at 2.63 and 1 at 2.66 Å) [InSe₄ tetrahedron, angles 96 to 116°]. Se1 has 2 In at 2.63 Å (111° apart), 1 Bi at 3.35 Å and 2 Ba at 3.52 and 3.83 Å. Se2 has 2 Bi at 2.90 Å (97° apart) and 3 Ba (1 at 3.30 and 2 at 3.35 Å). Se3 has 1 In at 2.66 Å, 2 Bi at 3.05 Å and 3 Ba (2 at 3.55 and 1 at 3.64 Å). Se4 has 1 Bi at 2.71 Å and 4 Ba (2 at 3.33 and 2 at 3.34 Å). Se5 has 1 In at 2.55 Å and 4 Ba (2 at 3.28 and 2 at 3.34 Å). The shortest Bi–In distance is 3.89 Å.", "Formation energy: −1.478 eV per atom, from bcc Ba (space group Im-3m), rhombohedral Bi (space group R-3m), tetragonal In (space group I4/mmm) and trigonal Se (space group P3_121).", "Magnetism: no moments.", "r²SCAN had relaxed the crystal to 31.07 Å³ per atom.", "Band gap (r²SCANh): 1.95 eV, indirect, from a point near k = (0.27, 0.93, 0) to Γ. The least direct gap is 2.24 eV, at Γ. Spin–orbit coupling, which is left out, may narrow this gap. In our tests on 266 insulators with bismuth, pooled over methods from PBE and r²SCAN to hybrids and G₀W₀, it took 0.45 eV off the gap in the median, and up to 1.7. On this structure r²SCAN's gap is 1.48 eV, and its least direct gap is 1.73 eV. Here k is in the reciprocal axes of the conventional cell."]}, "run_times": {"this_calculation": ["r²SCAN single point, 4 runs (18 atoms): from 20 s (10 k-points) to 73 s (80 k-points) on 4 vCPUs, summing to 3.3 min.", "r²SCAN relaxation (18 atoms, 20 k-points, 7 steps): 14 s on 16 vCPUs (AMD EPYC).", "r²SCANh relaxation (18 atoms, 10 k-points, 6 steps): 65 s on 16 vCPUs (AMD EPYC).", "r²SCAN single point with band energies, 2 runs (18 atoms, 20 k-points): 13 s (bands at 19 k-points) and 32 s (bands at 54 k-points) on 16 vCPUs (AMD EPYC).", "r²SCAN single point with band energies (18 atoms, 20 k-points, bands at 14 k-points): 78 s on 4 vCPUs (Intel Xeon).", "r²SCANh single point with band energies (18 atoms, 24 k-points, bands at 1 k-point): 65 s on 32 vCPUs (AMD EPYC).", "Together these used 86 vCPU-minutes."]}}